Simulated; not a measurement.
{"molecule": "OsMe2", "what": "The cross section and rate for the ionisation of dimethylosmium by electrons, with its polarisability, in the gas", "formula": "C2H6Os", "ligands": {"Me": "methyl"}, "about": "Each species is calculated as one molecule in vacuum, in its lowest form found. Molecules are chosen to fill series, and some have never been made.", "series": ["The ions of MMe2, in the gas", "The ions of OsX2, in the gas", "The ions of OsMeₙ, in the gas"], "method": {"structure": "The lowest form found of the neutral, a triplet, from starts that the learned potential OrbMol-v2 proposed. It was relaxed in ωB97X-D3(BJ), in PySCF.", "cross_section": "The binary-encounter-Bethe (BEB) model of Kim and Rudd (Phys. Rev. A 50, 3954), a formula with no fitted constant, on the binding and kinetic energies of Hartree–Fock orbitals from PySCF 2.15.1. Those are in def2-TZVP. The level with the largest share (94%) of the orbital that ωB97X-D3(BJ)'s ion lacks is moved to ωB97M-V's vertical ionisation energy, as is any that lies above that, and the others keep Hartree–Fock's energies, which are often too deep. The rates depend strongly on those levels, so they're rougher than the peak. It's the total over all the ions that a collision gives, but leaves out excitation followed by autoionisation. Orbitals of like energies are listed together. Atoms beyond Ne have that basis uncontracted, and SBKJC core potentials, after Huo and Kim (Chem. Phys. Lett. 319, 576). Ionisation from those cores is left out.", "on_G₀W₀'s_levels": "The same sum, on ωB97X-D3(BJ)'s orbitals in that basis, with their binding energies from PySCF's G₀W₀ (density-fitted, by analytic continuation), and with no level moved. Each estimates a band of the photoelectron spectrum, without spin–orbit coupling, though beyond about 20 eV a real band often breaks up into satellites. Levels that DFT puts deeper than 40 eV only keep DFT's energies, and are marked so. A level's make-up is Löwdin's, in the free atoms' orbitals. Each spin has levels of its own, which only roughly stand for the ion's multiplets.", "dipole_and_polarisability": "ωB97M-V without its VV10 term, in PySCF, with all electrons in x2c-TZVPPall and diffuse functions. The polarisability is the electronic part alone, from the dipole in small static fields."}, "checks_against_measurements": ["On 1 measured peak cross section of a transition metal's compound, BEB on Hartree–Fock's levels is off by 0.30 Å² (2.0%), but that is too few to judge. BEB on G₀W₀'s levels is off by 9.7%.", "The rates, and the cross sections away from the peak, aren't checked.", "On 23 measured first photoelectron bands of transition metals' compounds (mostly closed shells), G₀W₀ is off by a mean of 0.25 eV (2.6%) and at most 0.7 eV, which passes the limit of 5% that was set beforehand. Their deeper levels aren't checked.", "On 16 measured polarisabilities (of hydrides, halides, three metallocenes and OsO4), ωB97M-V is off by a mean of 0.31 Å³ (3.6%), which passes the limit of 6% that was set beforehand, as do its trends. It had no case like this one, so this counts as unchecked."], "vertical_ionisation_energy_eV": {"ωB97M-V": 7.51, "PBE0-D3(BJ)": 7.39, "r²SCAN-D4": 7.41, "B2GP-PLYP-D3(BJ)": 7.54, "CCSD(T)": 7.56}, "Hartree–Fock_orbitals_[binding_eV,kinetic_eV,electrons]": [[7.4, 31.6, 1, "moved to the ionisation energy"], [8.9, 50.8, 1], [9.1, 32.7, 1], [10.3, 53.0, 1], [11.0, 53.4, 2], [11.6, 37.8, 1], [12.0, 40.6, 1], [12.4, 36.2, 2], [15.0, 25.6, 4], [15.5, 27.1, 3], [15.7, 27.7, 1], [25.0, 34.0, 3], [25.3, 33.8, 1], [59.0, 56.8, 2], [59.9, 56.6, 1], [63.5, 55.8, 3], [104.9, 42.9, 1], [107.8, 42.2, 1], [305.0, 435.9, 4]], "BEB_cross_section_Å²": {"8 eV": 0.0631, "10 eV": 0.482, "12 eV": 1.19, "15 eV": 2.66, "20 eV": 5.56, "30 eV": 9.28, "50 eV": 12.0, "70 eV": 12.5, "100 eV": 12.0, "200 eV": 9.44, "500 eV": 5.52, "1000 eV": 3.34}, "its_peak": {"eV": 70, "Å²": 12.5}, "BEB_rate_coefficient_for_Maxwellian_electrons_m³_per_s": {"kT = 2 eV": {"value": 6.6e-16, "with_the_methods'_highest_and_lowest_ionisation_energies": [6.5e-16, 6.9e-16]}, "kT = 3 eV": {"value": 4.1e-15, "with_the_methods'_highest_and_lowest_ionisation_energies": [4e-15, 4.2e-15]}, "kT = 5 eV": {"value": 2.2e-14, "with_the_methods'_highest_and_lowest_ionisation_energies": [2.2e-14, 2.2e-14]}, "kT = 10 eV": {"value": 9.8e-14, "with_the_methods'_highest_and_lowest_ionisation_energies": [9.8e-14, 9.9e-14]}}, "on_G₀W₀'s_levels": {"G₀W₀_levels_[binding_eV,kinetic_eV,electrons,make-up]": [[7.2, 33.5, 1, "53% Os 5d, 40% Os 6s"], [7.3, 50.3, 1, "93% Os 5d"], [8.2, 51.6, 1, "94% Os 5d"], [8.3, 34.6, 1, "51% Os 5d, 39% Os 6s"], [8.8, 53.2, 1, "95% Os 5d"], [8.9, 53.0, 1, "87% Os 5d"], [10.9, 40.2, 1, "57% C 2p, 35% Os 5d"], [11.3, 41.5, 1, "50% C 2p, 41% Os 5d"], [11.6, 34.5, 2, "61% C 2p"], [14.2, 26.3, 5, "58% C 2p, 36% H 1s"], [14.5, 27.2, 3, "54% C 2p, 31% H 1s"], [22.1, 34.8, 4, "52% C 2s, 40% H 1s"], [54.3, 56.9, 3, "99% Os 5p", "DFT's"], [56.0, 56.5, 3, "99% Os 5p", "DFT's"], [95.8, 43.5, 2, "97% Os 5s", "DFT's"], [279.3, 435.5, 4, "99% C 1s", "DFT's"]], "BEB_cross_section_Å²": {"8 eV": 0.181, "10 eV": 1.12, "12 eV": 2.27, "15 eV": 4.24, "20 eV": 7.6, "30 eV": 11.7, "50 eV": 14.5, "70 eV": 14.8, "100 eV": 14.1, "200 eV": 10.9, "500 eV": 6.3, "1000 eV": 3.8}, "its_peak": {"eV": 65, "Å²": 14.8}, "BEB_rate_coefficient_for_Maxwellian_electrons_m³_per_s": {"kT = 2 eV": 1.3e-15, "kT = 3 eV": 6.8e-15, "kT = 5 eV": 3.2e-14, "kT = 10 eV": 1.3e-13}, "agreement": "Its first level, at 7.20 eV, is 4% below ωB97M-V's vertical ionisation energy without its spin–orbit shift. Its peak is 19% above that on Hartree–Fock's levels, and its rate at kT = 3 eV is 67% above theirs."}, "in_ωB97M-V": {"dipole_moment_D": 0.11, "mean_polarisability_Å³": 11.5}, "atoms_in_ωB97X-D3(BJ)_Å": "Os 0.000 0.000 0.000; C 1.948 -0.436 0.139; H 2.143 -1.477 0.402; H 2.356 -0.236 -0.871; H 2.442 0.226 0.858; C -1.217 -0.388 1.541; H -0.958 0.183 2.436; H -1.237 -1.456 1.776; H -2.222 -0.079 1.193", "run_times": ["ωB97X-D3(BJ) relaxations of a neutral species, with its vibrations, and its single points in four functionals and with spin–orbit coupling, and its ions at that structure, its Hartree–Fock orbitals and its dipole in small fields, in PySCF (9 atoms): 1,494 s on 4 vCPUs (AMD EPYC).", "ωB97X-D3(BJ) single points of a neutral and its cation, with the neutral's Hartree–Fock orbitals and G0W0 levels, in PySCF (9 atoms): 44 s on 4 vCPUs (AMD EPYC)."]}